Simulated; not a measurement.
{"formula": "Sc2WO6", "space_group": "P4_2/mnm", "property": "spin–orbit splittings at the band edges", "method": {"name": "r²SCAN with spin–orbit coupling", "program": "dft", "known_error": "In our tests on 11 semiconductors with no atom heavier than tellurium, r²SCAN's split-off energies were typically 5% under the measured ones (in Carrier and Wei, arXiv:cond-mat/0403409), while its gaps are usually too narrow, and its spin splittings have had only one test against measurement (Sakano et al., arXiv:1205.3005)."}, "notes": ["The bands, and so the gap, were made self-consistent with spin–orbit coupling, with no atom moved.", "The crystal has an inversion, which with time reversal keeps every level twofold, so no band's spins are split.", "The remaining notes are on the crystal's structure and ground state.", "The gap in r²SCAN is typically 20 to 30% too narrow, by our tests.", "With spin–orbit coupling a gap in r²SCAN is usually too narrow, so it needn't be nearer the real one than the gap without."], "values": {"r²SCAN_gap_without_the_coupling_eV": 2.91, "r²SCAN_gap_with_the_coupling_eV": 2.81, "valence_top_at": "Γ", "conduction_bottom_at": "Γ", "valence_spin_splitting_meV": 0, "valence_spin_splitting_coefficient_α_eV_Å": 0, "conduction_spin_splitting_meV": 0, "conduction_spin_splitting_coefficient_α_eV_Å": 0}, "structure": {"cell": {"a": 4.754, "c": 9.333}, "sites": [["Sc", "4e", 0, 0, 0.3336], ["W", "2a", 0, 0, 0], ["O", "4f", 0.2875, 0.2875, 0], ["O", "8j", 0.3101, 0.3101, 0.347]], "relaxed_in": "r²SCAN", "starting_structure": "a calculated one from the Alexandria database"}, "ground_state": {"method": "r²SCAN", "program": "dft", "energy_above_hull_meV_per_atom": 9, "magnetic_order": "none"}, "notes_on_the_results": {"notes": ["Without the coupling, neither edge is a threefold level that lies clear of the other bands, so no split-off energy is given.", "The remaining notes are on the crystal's structure and ground state.", "The crystal lies 9 meV per atom above another structure of this formula, one built by analogy with a form of Sc₂TeO₆, in space group P321."]}, "run_times": {"this_property": ["r²SCAN+SOC single point with band energies (18 atoms, 75 k-points, with a search for the band edges): 79 s on 16 vCPUs (AMD EPYC)."]}}